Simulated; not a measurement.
{"formula": "V2OF5", "space_group": "P1", "property": "altermagnetism and spin splitting", "method": {"name": "r²SCAN+U (U = 1 eV on V)", "program": "dft", "known_error": "Its classing of a given order agreed with a second analysis for all 137 antiferromagnets in our tests, so it is as sure as the calculated order and structure."}, "notes": ["The remaining notes are on the crystal's structure and ground state.", "In our tests on five chlorides and bromides, the gap in r²SCAN with a U was up to 1.5 eV too narrow. We have tested no fluoride, whose gap may be several eV too narrow.", "r²SCAN+U can choose the wrong magnetic order, or give one to a crystal that really has none."], "structure": {"cell": {"a": 5.323, "b": 7.401, "c": 8.789, "alpha": 113.54, "beta": 106.06, "gamma": 93.08}, "sites": [["V", "1a", 0, 0, 0], ["V", "1a", 0.0102, 0.5023, 0.0043], ["V", "1a", 0.3167, 0.8489, 0.685], ["V", "1a", 0.3606, 0.3374, 0.6613], ["V", "1a", 0.639, 0.6677, 0.3219], ["V", "1a", 0.6675, 0.1733, 0.3426], ["O", "1a", 0.2179, 0.9696, 0.8549], ["O", "1a", 0.3748, 0.6216, 0.1526], ["O", "1a", 0.555, 0.3141, 0.5413], ["F", "1a", 0.0333, 0.2933, 0.4728], ["F", "1a", 0.0395, 0.2881, 0.0753], ["F", "1a", 0.1056, 0.3535, 0.8024], ["F", "1a", 0.2858, 0.0503, 0.5967], ["F", "1a", 0.2992, 0.0458, 0.2027], ["F", "1a", 0.374, 0.6226, 0.7447], ["F", "1a", 0.4488, 0.6937, 0.4855], ["F", "1a", 0.6314, 0.3825, 0.2677], ["F", "1a", 0.6273, 0.3793, 0.8752], ["F", "1a", 0.695, 0.9621, 0.8036], ["F", "1a", 0.7093, 0.9579, 0.4122], ["F", "1a", 0.7615, 0.0125, 0.1337], ["F", "1a", 0.9028, 0.6543, 0.2038], ["F", "1a", 0.9567, 0.7121, 0.9312], ["F", "1a", 0.9677, 0.7092, 0.5239]], "relaxed_in": "r²SCAN+U (U = 1 eV on V)", "starting_structure": "a calculated one from the Materials Project"}, "values": {"is_altermagnet": false, "largest_spin_moment_within_a_sphere_μB": 1.45}, "ground_state": {"method": "r²SCAN+U", "program": "dft", "energy_above_hull_meV_per_atom": 0, "magnetic_order": "antiferromagnetic"}, "notes_on_the_results": {"notes": ["In the calculated order, spins are parallel out to 3.49 Å, and opposed in all of the V2–V4 pairs at 3.66 Å and in none of the V5–V6 pairs at 3.67 Å. An element's sites are numbered as they come in the structure. The real crystal's pattern can be another.", "It isn't an altermagnet, since a translation takes one spin's atoms to the other's, which makes the two spins' bands the same at every k-point. None of the orders that were searched is one."]}}